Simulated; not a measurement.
{"material": "amorphous SiO₂/largely crystalline HfO₂ with an oxide layer of 50% Dy and 50% Zr, at 3.6×10¹⁴ cations/cm²", "family": "thinner and thicker dipole layers between amorphous silica and largely crystalline hafnia", "design": {"dopant": "Dy", "codopant": "Zr", "share": 50, "cations": 4}, "added_cations_1e14_per_cm2": {"Dy": 1.81, "Zr": 1.81}, "method": "Learned potentials made this structure. NEP89 quenched the two films, and PET-MAD relaxed them, and then, with every mass set to 25 u, melted the middle of the stack at 5000 K, held it at 3200 K for 4.5 ps, cooled it to 1400 K in 9 ps and then to 100 K, and relaxed it. r²SCAN in our DFT code at 500 eV (PAW, Γ point, dipole correction) then relaxed it for up to 12 steps, towards 0.12 eV/Å. Atoms tagged 0 stayed where the potentials put them, and those tagged 2 moved as one body. The undoped stacks' and crystalline oxides' values were calculated beforehand in our DFT code, with the same PAW files. A threshold shift is the vacuum step of a blank, which is the same stack with a layer of HfO₂, less this stack's. The learned potential is poor for open 4f shells, so it melted Y in place of Dy, and only the DFT relaxation tells the two apart. There Dy is trivalent, with its 4f electrons held in the core, so their levels are left out of the gap. The blank's layer has as many cations as this one. What HSE06 adds to the blank is taken from a blank with eight. No cell was tested for whether bonds still join the silica to the hafnia.", "check_against_measurements": "At this dose the method failed its check. With La, Al and Y, mean shifts from the blank were 0.165 V off, where predicting no shift gives 0.166, though the three came out in the measured order. From the stack with no layer, which wasn't the check's zero, they were 0.05 V off. The measured values were interpolated or scaled from other doses, and the other elements and quantities are unchecked at this one. Measured with Dy alone, in other stacks: about −0.25 V from a 1 nm cap, of which an unknown share reached the interface (Van Elshocht et al., Journal of Vacuum Science and Technology B 27, 209, 2009). No measured shift was compared for Zr.", "limits": "There is no silicon channel, gate metal or fixed charge, and the layer was put at the interface by hand. The potentials have no explicit long-range electrostatics. PET-MAD's energies favour large dipoles more than r²SCAN's do, so it probably exaggerates differences between layers. The slab's free faces can set its gap. The melt's height is fixed by an assumed volume for each oxide, which the added thickness mostly repeats.", "note": "This is one small glass. Its step scatters from glass to glass by 0.6 to 1.2 V, depending on the layer, so only the mean of many is a prediction. A state's shares are as our DFT code divides it among the atoms, and another division would give other shares.", "caution": "Some of these results are doubtful; see the notes after them.", "zero_of_the_shifts": "The blank only adds HfO₂ to HfO₂, which should shift nothing, yet its vacuum step lies 0.21 ± 0.05 V from that of the stack with no layer, for an unknown cause. So the zero of these shifts is unsure by about that much, and those from the blank were mostly more negative than the measured ones. This layer's mean shift is negative from the blank and positive from the stack with no layer, so the calculation doesn't show which way it moves a threshold.", "threshold_shift_of_all_cells_V": {"mean": -0.064, "standard_error": 0.065, "cells": 128, "mean_from_the_stack_with_no_layer": 0.15}, "r2SCAN": {"vacuum_step_hafnia_less_silica_eV": -0.504, "slab_gap_eV": 3.903, "highest_filled_state_shares": {"O": 0.95, "Si": 0.0, "Hf": 0.05, "Zr": 0.0, "Dy": 0.0}, "lowest_empty_state_shares": {"O": 0.47, "Si": 0.05, "Hf": 0.03, "Zr": 0.03, "Dy": 0.41}, "threshold_shift_V": -0.01, "largest_force_left_eV_per_angstrom": 0.252, "dopants": {"Dy": {"effective_coordination_number": 5.56, "oxygen_bond_angstrom": 2.267, "share_of_its_oxygens_on_Si": 0.58, "share_of_its_oxygens_on_Hf": 0.67}, "Zr": {"effective_coordination_number": 4.75, "oxygen_bond_angstrom": 2.046, "share_of_its_oxygens_on_Si": 0.4, "share_of_its_oxygens_on_Hf": 0.6}}, "Si_O_Si_bridges": 41, "oxygens_on_one_Si": 14, "O_O_bonds": 0}, "structure_from_the_learned_potentials": {"cell_angstrom": [10.5, 10.5, 28.0], "elements": "O O O Si O O Si O O Si Si Si O O Si Si O Si O Si O Si Si Si O O Si O Si O O O Si Si O O Si O O Si O O Si O O O O O O O O O O Si O Si Si O O Si O O O O O O O O Si O O O O Hf Hf O O O O O O O O Hf Hf O O Hf O O O Hf O O O O Hf Hf O O O O Hf O Hf O O O Hf O Hf Hf O O O O O Hf Hf Hf O O O Hf Hf O O Hf O Hf O O O Hf O Hf O O O O Hf O Hf O O Zr Zr O O O O O Dy Dy O", "tags": "01101111001111000100001000001101110101111011110100001100111001111000101021211221222121121211111111222211122221221211122112212211122222112112221111111111111", "positions_angstrom": [[9.99, 1.163, 5.363], [6.548, 0.976, 10.94], [1.504, 0.058, 13.684], [6.334, 0.602, 7.152], [10.351, 8.464, 9.315], [10.14, 3.751, 16.827], [0.093, 2.175, 16.842], [0.285, 9.442, 11.777], [8.33, 4.993, 7.855], [7.31, 4.896, 9.119], [9.524, 2.508, 9.13], [4.54, 8.758, 9.892], [8.275, 9.443, 10.656], [1.723, 3.604, 12.052], [10.016, 8.405, 7.743], [2.273, 7.023, 6.973], [2.165, 5.665, 6.074], [8.565, 5.948, 11.669], [5.89, 4.426, 8.439], [10.462, 2.546, 6.152], [2.137, 4.033, 8.144], [7.879, 7.685, 5.929], [3.35, 3.608, 11.687], [8.198, 4.75, 6.238], [9.816, 9.944, 7.242], [5.176, 10.099, 6.6], [4.969, 8.501, 6.822], [7.59, 0.715, 6.134], [4.933, 0.808, 11.113], [7.49, 5.811, 10.402], [8.616, 7.689, 7.367], [4.031, 4.142, 13.02], [0.478, 4.158, 11.138], [9.696, 8.685, 10.758], [2.608, 6.528, 8.498], [8.156, 3.398, 9.477], [9.007, 10.452, 5.917], [4.014, 2.167, 15.164], [3.5, 4.562, 10.352], [7.679, 0.287, 9.958], [10.024, 8.688, 14.184], [3.49, 7.952, 6.378], [4.032, 7.701, 15.003], [9.503, 7.241, 11.412], [9.041, 1.06, 9.641], [4.703, 10.253, 12.435], [8.546, 9.016, 5.166], [9.62, 4.703, 11.842], [6.987, 0.029, 8.517], [0.841, 7.789, 7.022], [8.214, 6.169, 5.395], [1.482, 3.083, 5.791], [5.742, 8.396, 10.985], [5.711, 8.842, 12.554], [6.249, 7.796, 6.084], [5.566, 3.624, 7.04], [2.374, 5.148, 9.309], [7.769, 6.238, 13.004], [0.167, 2.924, 10.179], [2.477, 4.132, 6.559], [10.492, 2.224, 7.734], [4.022, 2.124, 11.329], [4.425, 10.421, 9.848], [3.183, 8.295, 10.618], [7.085, 8.993, 13.321], [5.664, 2.043, 7.352], [4.088, 3.887, 6.412], [4.992, 8.235, 8.411], [10.484, 10.019, 13.34], [6.736, 4.058, 5.991], [1.052, 5.38, 10.227], [9.41, 3.754, 5.808], [3.56, 0.351, 20.821], [8.732, 0.472, 18.664], [2.148, 5.608, 21.306], [6.797, 1.641, 14.79], [2.302, 9.073, 19.236], [8.769, 2.109, 22.785], [8.771, 9.105, 22.786], [2.712, 4.17, 16.877], [1.033, 0.358, 21.02], [6.284, 3.859, 21.021], [0.711, 9.109, 22.832], [6.259, 9.199, 17.373], [10.065, 0.357, 22.413], [7.167, 0.598, 17.221], [2.123, 0.048, 17.202], [2.149, 9.108, 21.306], [4.756, 9.066, 18.749], [8.77, 5.609, 22.788], [10.266, 1.979, 18.477], [8.871, 3.794, 18.668], [7.784, 2.119, 19.307], [10.017, 5.563, 18.856], [7.586, 5.429, 19.096], [4.658, 7.884, 13.404], [1.086, 8.885, 17.649], [5.841, 2.156, 16.459], [8.812, 7.352, 20.828], [3.519, 9.106, 22.779], [8.813, 0.353, 20.829], [0.71, 2.109, 22.833], [8.165, 0.358, 15.078], [5.09, 7.749, 16.214], [3.756, 7.253, 18.728], [6.285, 0.36, 21.02], [3.559, 3.855, 20.822], [1.031, 3.858, 21.018], [4.812, 7.358, 22.407], [7.117, 7.393, 17.776], [7.4, 9.109, 21.313], [2.147, 2.109, 21.305], [7.377, 3.586, 17.255], [5.958, 2.108, 22.834], [7.86, 6.121, 15.715], [4.821, 2.264, 18.29], [10.012, 9.27, 18.781], [4.812, 0.357, 22.406], [10.065, 3.857, 22.412], [3.564, 3.826, 18.685], [2.483, 2.104, 19.188], [1.034, 7.357, 21.019], [6.286, 7.359, 21.022], [6.603, 5.475, 17.161], [4.812, 3.858, 22.406], [5.959, 5.608, 22.834], [10.227, 7.434, 17.058], [2.785, 0.624, 15.393], [1.354, 1.988, 15.854], [7.399, 2.109, 21.312], [3.517, 2.106, 22.776], [3.519, 5.609, 22.777], [0.712, 5.607, 22.832], [10.064, 7.357, 22.411], [3.044, 9.008, 14.882], [8.902, 7.333, 18.687], [3.561, 7.354, 20.821], [7.643, 9.048, 15.775], [7.527, 9.323, 19.137], [8.81, 3.856, 20.829], [7.4, 5.609, 21.314], [5.959, 9.11, 22.833], [3.62, 0.433, 18.623], [2.384, 5.578, 19.199], [3.279, 6.276, 14.877], [3.696, 4.256, 15.009], [8.261, 7.545, 14.476], [4.844, 5.576, 18.352], [4.64, 0.237, 16.709], [2.388, 7.381, 17.286], [9.586, 0.899, 16.431], [5.397, 4.253, 15.921], [0.988, 5.564, 17.315], [2.634, 8.929, 12.548], [9.353, 0.626, 13.481]]}, "structure_after_r2SCAN": {"cell_angstrom": [10.5, 10.5, 28.0], "elements": "O O O Si O O Si O O Si Si Si O O Si Si O Si O Si O Si Si Si O O Si O Si O O O Si Si O O Si O O Si O O Si O O O O O O O O O O Si O Si Si O O Si O O O O O O O O Si O O O O Hf Hf O O O O O O O O Hf Hf O O Hf O O O Hf O O O O Hf Hf O O O O Hf O Hf O O O Hf O Hf Hf O O O O O Hf Hf Hf O O O Hf Hf O O Hf O Hf O O O Hf O Hf O O O O Hf O Hf O O Zr Zr O O O O O Dy Dy O", "tags": "01101111001111000100001000001101110101111011110100001100111001111000101021211221222121121211111111222211122221221211122112212211122222112112221111111111111", "positions_angstrom": [[9.99, 1.163, 5.363], [6.507, 1.023, 10.911], [1.047, 0.395, 13.345], [6.334, 0.602, 7.152], [10.316, 8.508, 9.309], [9.315, 3.717, 16.485], [-0.706, 2.151, 16.531], [-0.026, 9.415, 11.783], [8.33, 4.993, 7.855], [7.31, 4.896, 9.119], [9.541, 2.471, 9.158], [4.44, 8.844, 9.814], [8.106, 9.37, 10.596], [1.762, 3.695, 12.089], [10.016, 8.405, 7.743], [2.273, 7.023, 6.973], [2.165, 5.665, 6.074], [8.55, 5.904, 11.714], [5.89, 4.426, 8.439], [10.462, 2.546, 6.152], [2.137, 4.033, 8.144], [7.879, 7.685, 5.929], [3.4, 3.695, 11.614], [8.198, 4.75, 6.238], [9.816, 9.944, 7.242], [5.176, 10.099, 6.6], [4.969, 8.501, 6.822], [7.59, 0.715, 6.134], [4.884, 0.889, 11.01], [7.432, 5.702, 10.481], [8.616, 7.689, 7.367], [4.108, 4.262, 12.9], [0.469, 4.143, 11.155], [9.524, 8.626, 10.693], [2.608, 6.528, 8.498], [8.186, 3.38, 9.45], [9.007, 10.452, 5.917], [3.291, 2.241, 14.763], [3.491, 4.654, 10.302], [7.638, 0.294, 9.965], [9.665, 9.088, 14.346], [3.49, 7.952, 6.378], [3.335, 7.734, 14.651], [9.452, 7.14, 11.231], [9.038, 1.025, 9.686], [4.492, 10.368, 12.3], [8.546, 9.016, 5.166], [9.624, 4.67, 11.89], [6.987, 0.029, 8.517], [0.841, 7.789, 7.022], [8.214, 6.169, 5.395], [1.482, 3.083, 5.791], [5.55, 8.427, 10.966], [5.398, 8.919, 12.504], [6.249, 7.796, 6.084], [5.566, 3.624, 7.04], [2.335, 5.162, 9.288], [7.894, 6.316, 13.087], [0.185, 2.871, 10.229], [2.477, 4.132, 6.559], [10.492, 2.224, 7.734], [3.988, 2.215, 11.183], [4.426, 10.509, 9.722], [2.998, 8.488, 10.406], [6.751, 9.113, 13.313], [5.664, 2.043, 7.352], [4.088, 3.887, 6.412], [4.992, 8.235, 8.411], [10.048, 10.217, 13.229], [6.736, 4.058, 5.991], [0.993, 5.339, 10.181], [9.41, 3.754, 5.808], [2.65, 0.344, 20.411], [7.885, 0.465, 18.254], [1.238, 5.601, 20.896], [6.09, 1.574, 14.419], [1.314, 8.923, 18.804], [7.858, 2.102, 22.375], [7.86, 9.098, 22.376], [1.891, 4.24, 16.438], [0.123, 0.352, 20.61], [5.374, 3.853, 20.611], [-0.199, 9.102, 22.422], [5.4, 9.235, 17.064], [9.154, 0.351, 22.003], [6.335, 0.622, 16.855], [1.373, 0.013, 16.861], [1.239, 9.101, 20.896], [3.838, 9.126, 18.395], [7.859, 5.603, 22.378], [9.433, 1.966, 18.158], [8.012, 3.776, 18.276], [6.928, 2.107, 18.9], [9.111, 5.626, 18.404], [6.705, 5.382, 18.746], [4.248, 8.014, 13.24], [0.22, 8.893, 17.108], [5.108, 2.178, 16.06], [7.902, 7.346, 20.418], [2.609, 9.099, 22.369], [7.902, 0.346, 20.419], [-0.2, 2.102, 22.423], [7.459, 0.266, 14.649], [4.238, 7.727, 15.979], [2.814, 7.32, 18.316], [5.375, 0.354, 20.61], [2.649, 3.848, 20.412], [0.121, 3.851, 20.608], [3.902, 7.351, 21.997], [6.086, 7.394, 17.625], [6.49, 9.102, 20.903], [1.237, 2.102, 20.895], [6.526, 3.581, 16.887], [5.048, 2.101, 22.424], [7.127, 6.128, 15.706], [3.952, 2.288, 17.866], [9.107, 9.159, 18.243], [3.902, 0.35, 21.996], [9.154, 3.85, 22.002], [2.688, 3.864, 18.27], [1.614, 2.127, 18.774], [0.124, 7.35, 20.609], [5.375, 7.353, 20.612], [5.675, 5.488, 16.932], [3.902, 3.851, 21.996], [5.049, 5.601, 22.424], [9.344, 7.38, 16.414], [2.097, 0.716, 15.107], [0.599, 1.99, 15.606], [6.489, 2.102, 20.902], [2.607, 2.099, 22.366], [2.609, 5.602, 22.367], [-0.198, 5.6, 22.422], [9.154, 7.35, 22.002], [2.388, 9.068, 14.474], [7.979, 7.323, 18.279], [2.651, 7.347, 20.411], [7.071, 9.013, 15.746], [6.648, 9.37, 18.769], [7.899, 3.85, 20.419], [6.489, 5.602, 20.904], [5.048, 9.103, 22.424], [2.809, 0.516, 18.256], [1.446, 5.578, 18.767], [2.58, 6.342, 14.362], [2.958, 4.317, 14.6], [8.018, 7.53, 14.732], [3.921, 5.596, 18.083], [3.869, 0.268, 16.322], [1.493, 7.377, 16.791], [8.796, 0.888, 16.1], [4.539, 4.306, 15.675], [0.136, 5.539, 16.901], [2.285, 9.271, 12.226], [8.804, 0.709, 13.167]]}, "notes_on_the_results": {"known_limit": "Where our DFT code holds a lanthanide's 4f shell in the core, it uses pslibrary's PAW files with an added f projector. That projector was set by agreement with VASP, so a repeat in VASP isn't wholly independent. "}, "run_times": ["melt and quench of 2 cells with the learned potential PET-MAD, 64 runs (155 atoms): 1,913 to 5,503 s each on 4 vCPUs (AMD EPYC, Intel Xeon).", "r²SCAN relaxation in our DFT code, 128 runs (155 atoms): 96 to 713 s each on 16 vCPUs (AMD EPYC, Intel Xeon).", "HSE06 single point in our DFT code, 4 runs (155 atoms): 552 to 812 s each on 16 vCPUs (AMD EPYC)."]}